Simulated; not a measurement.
{"material": "SrSi on AlGaAs₂(001)", "family": "metallic compounds on III–V and II–VI semiconductors", "design": {"semiconductor": "AlGaAs2", "face": "(001)", "contact": "SrSi"}, "name": "SrSi on AlGaAs₂(001)", "semiconductor": "AlGaAs2", "semiconductor_face": "(001)", "contact": "SrSi", "contact_structure": "relaxed from COD 1538529", "contact_space_group": "Cmcm", "spin": "none, so any magnetic order is left out", "terminating_element": null, "segregated_element": null, "method": "Periodic cells of alternating semiconductor and contact, each with two interfaces and its own orientation of the contact, which takes the strain. The learned potential PET-MAD chose each cell's endings and arrangement. Our DFT code then relaxed all but the semiconductor's middle in r²SCAN (PAW, 480 eV). A barrier joins r²SCAN's Fermi level to the bulk's HSE06 band edges through the electrostatic potential in that middle, with spin–orbit coupling in the valence edge. It and the interface energy are means of the cell's two interfaces. The interface energy is against the bulk semiconductor and the strained contact, whose strain energy is the learned potential's, at the chemical potentials given, which are in the middle of any range that is left free, and against the pure element for any added atoms. That with no reservoir has each cell at the potentials that favour it least, of those that the two crystals allow with the difference between the two mixed elements held as given. A relaxation has settled once its forces are under 0.12 eV/Å and the next step promises under 0.03 eV, or once they are under 0.35 eV/Å and two steps have gained under 0.03 eV.", "check_against_measurements": {"summary": "This method failed its comparison with measurements on such contacts. Against 47 published barriers of cleanly laid contacts on III–V crystals, nearly all pure metals and two on an antimony-covered face, it was 0.30 eV off (root mean square), and 0.19 eV too low on average. The difference between two contacts on one crystal was 0.22 eV off, which is worse than the 0.17 eV of predicting none, though the difference between two semiconductors under one metal did beat that. These compounds, the ordered alloys and interface energies are unchecked. So these values are this method's, and aren't known to be a real contact's.", "properties": {}}, "notes": ["arsenic's chemical potential is against its layers as r²SCAN relaxed them, which lie much further apart than in grey arsenic", "every interface is clean and at 0 K; the search lets the outer 3 to 4 Å of each crystal mix, which for a reactive metal can take up most or all of the contact, as that may be only 11 Å thick", "the search is short and can miss the lowest arrangement, and the barriers have no image lowering or band bending", "the k-mesh is shifted to leave out the zone's centre, so states at a band's very edge aren't sampled; a negative barrier means that the Fermi level lies in the band, and its size is rough", "VASP supplied the band edges' small steps from the k-mesh to the true extrema, and the spin–orbit shift", "the two mixed elements' chemical potentials differ as the energies of formation of AlAs and GaAs do, or as nearly as the contact allows", "AlGaAs₂ is an ordered crystal, which stands for the alloy with equal parts", "a parent compound's calculated gap is 0.2 to 0.4 eV too narrow, so this crystal's is probably narrower than the real alloy's"], "caution": "Some of these results are doubtful; see the notes after them.", "electron_barrier_eV": 1.04, "hole_barrier_eV": 0.7, "hse06_band_gap_eV": 1.74, "interface_energy_J_per_m2": -0.56, "interface_energy_with_no_reservoir_J_per_m2": 0.08, "values_are": "means over the cells", "cells_without_a_result": 0, "barrier_standard_error_eV": 0.15, "barrier_standard_error_is": "from the difference between a cell's two interfaces", "chemical_potentials_against_the_elements_eV": {"Al": -0.79, "Ga": -0.45, "As": -0.45, "Sr": -0.55, "Si": -0.55}, "cells": [{"contact_face": "(010)", "contact_strains_percent": [1.1, -4.9], "area_angstrom2": 112.8, "formula": "Al28As63Ga28Si24Sr37", "electron_barrier_eV": 0.97, "hole_barrier_eV": 0.77, "interface_energy_J_per_m2": -0.63, "rough_electron_barriers_at_the_semiconductors_upper_and_lower_faces_from_the_field_in_its_middle_eV": [0.83, 1.11], "depth_of_the_deepest_atom_whose_bonding_differs_from_the_bulks_angstrom": 4.3, "k_mesh": [4, 2, 1], "largest_force_eV_per_angstrom": 0.101, "relaxation_settled": true, "thickest_mixed_layer_angstrom": 4.1, "contact_atoms": 61, "contact_atoms_over_3.6_angstrom_from_the_semiconductors": 34, "structure_from_the_learned_potential": {"lattice_angstrom": [[4.015, 8.029, 0.0], [-12.044, 4.015, 0.0], [6.035, 2.644, 40.888]], "species": ["Sr", "Sr", "Sr", "Sr", "Sr", "Sr", "As", "As", "Sr", "Sr", "Sr", "Sr", "Sr", "Sr", "As", "As", "As", "As", "As", "As", "As", "Al", "Al", "Al", "Al", "Al", "Al", "Al", "As", "As", "As", "As", "As", "As", "As", "Ga", "Ga", "Ga", "Ga", "Ga", "Ga", "Ga", "As", "As", "As", "As", "As", "As", "As", "Al", "Al", "Al", "Al", "Al", "Al", "Al", "As", "As", "As", "As", "As", "As", "As", "Ga", "Ga", "Ga", "Ga", "Ga", "Ga", "Ga", "As", "As", "As", "As", "As", "As", "As", "Al", "Al", "Al", "Al", "Al", "Al", "Al", "As", "As", "As", "As", "As", "As", "As", "Ga", "Ga", "Ga", "Ga", "Ga", "Ga", "Ga", "As", "As", "As", "As", "As", "As", "As", "Al", "Al", "Al", "Al", "Al", "Al", "Al", "As", "As", "As", "As", "As", "Ga", "As", "As", "Sr", "Ga", "Ga", "Ga", "Ga", "Ga", "Ga", "Sr", "Sr", "Sr", "Sr", "As", "As", "As", "Sr", "As", "Sr", "As", "Sr", "Sr", "Sr", "Sr", "Sr", "Sr", "Si", "Si", "Si", "Si", "Si", "Si", "Si", "Si", "Si", "Si", "Si", "Si", "Sr", "Sr", "Sr", "Sr", "Sr", "Sr", "Sr", "Sr", "Sr", "Sr", "Sr", "Sr", "Si", "Si", "Si", "Si", "Si", "Si", "Si", "Si", "Si", "Si", "Si", "Si"], "cartesian_positions_angstrom": [[-7.903, 8.494, -16.582], [-4.566, 10.461, -16.543], [0.793, 2.54, -16.508], [-1.957, 6.501, -16.493], [1.41, 8.582, -16.375], [-5.151, 4.365, -16.316], [-1.738, 9.344, -15.241], [-1.988, 3.545, -15.134], [-3.992, 2.198, -12.767], [-0.262, 5.962, -12.696], [-3.879, 9.848, -12.632], [-7.929, 6.014, -12.641], [-8.023, 10.067, -12.546], [-0.096, 2.049, -12.526], [1.983, 4.027, -11.519], [1.918, 8.02, -11.534], [-10.002, 4.023, -11.524], [-5.995, 8.054, -11.473], [-6.007, 3.997, -11.471], [-1.949, 8.056, -11.346], [-2.055, 4.005, -11.299], [-5.892, 6.022, -10.026], [1.933, 6.026, -9.947], [-10.005, 6.015, -9.939], [-6.006, 10.027, -9.933], [-2.102, 6.053, -9.92], [-5.984, 2.028, -9.9], [-2.055, 2.004, -9.873], [-7.959, 6.035, -8.588], [-8.057, 10.056, -8.56], [0.012, 1.975, -8.531], [-0.051, 6.015, -8.516], [-4.007, 10.059, -8.507], [-4.033, 6.038, -8.456], [-4.022, 2.005, -8.438], [-8.032, 8.027, -7.14], [-8.026, 4.05, -7.118], [0.012, 4.006, -7.11], [-8.022, 12.032, -7.09], [-4.032, 8.059, -7.076], [-0.005, 8.005, -7.07], [-4.008, 4.026, -7.054], [-10.026, 4.017, -5.671], [2.018, 4.011, -5.68], [-6.031, 4.019, -5.659], [-6.044, 8.036, -5.668], [2.014, 8.026, -5.661], [-1.986, 4.014, -5.659], [-2.017, 8.028, -5.654], [-6.022, 10.037, -4.256], [-10.037, 6.022, -4.256], [-6.022, 2.007, -4.256], [-6.022, 6.022, -4.256], [2.007, 6.022, -4.256], [-2.007, 2.007, -4.256], [-2.007, 6.022, -4.256], [-4.015, 10.037, -2.844], [-8.029, 6.022, -2.844], [-4.015, 2.007, -2.844], [-4.015, 6.022, -2.844], [-8.029, 10.037, -2.844], [0.0, 2.007, -2.844], [0.0, 6.022, -2.844], [-8.029, 4.015, -1.422], [-8.029, 8.029, -1.422], [-4.015, 4.015, -1.422], [-4.015, 8.029, -1.422], [0.0, 0.0, -1.422], [0.0, 4.015, -1.422], [0.0, 8.029, -1.422], [-10.037, 4.015, 0.0], [2.007, 4.015, 0.0], [-6.022, 4.015, 0.0], [-6.022, 8.029, 0.0], [2.007, 8.029, 0.0], [-2.007, 4.015, 0.0], [-2.007, 8.029, 0.0], [-6.022, 10.037, 1.411], [-10.037, 6.022, 1.411], [-6.022, 2.007, 1.411], [-6.022, 6.022, 1.411], [2.007, 6.022, 1.411], [-2.007, 2.007, 1.411], [-2.007, 6.022, 1.411], [-4.015, 10.037, 2.822], [-8.029, 6.022, 2.822], [-4.015, 2.007, 2.822], [-4.015, 6.022, 2.822], [-8.029, 10.037, 2.822], [0.0, 2.007, 2.822], [0.0, 6.022, 2.822], [-8.029, 4.015, 4.245], [-8.029, 8.029, 4.245], [-4.015, 4.015, 4.245], [-4.015, 8.029, 4.245], [0.0, 0.0, 4.245], [0.0, 4.015, 4.245], [0.0, 8.029, 4.245], [-10.014, 4.028, 5.689], [2.01, 3.978, 5.69], [-6.032, 4.043, 5.689], [-6.016, 8.057, 5.732], [2.003, 7.986, 5.642], [-2.009, 3.938, 5.629], [-2.021, 8.057, 5.698], [-2.003, 5.944, 6.961], [-1.93, 1.938, 7.04], [2.057, 6.002, 7.053], [-10.04, 6.0, 7.139], [-6.065, 6.031, 7.133], [-6.024, 2.065, 7.135], [-6.022, 10.098, 7.147], [-3.936, 2.023, 8.453], [-0.03, 5.889, 8.495], [-3.971, 5.978, 8.532], [-8.022, 10.23, 8.553], [-0.045, 1.769, 8.559], [-1.876, 7.778, 9.023], [-3.994, 10.267, 8.72], [-8.037, 6.054, 8.76], [1.881, 3.995, 9.895], [-4.548, 8.153, 9.85], [-7.099, 8.423, 9.893], [0.513, 8.022, 9.952], [-1.196, 3.386, 9.999], [-3.586, 3.914, 10.175], [-9.029, 4.132, 10.361], [-5.895, 5.761, 11.008], [3.53, 7.988, 11.102], [-1.799, 9.963, 11.253], [-1.082, 5.898, 11.857], [-8.206, 8.896, 12.146], [-3.617, 7.501, 12.222], [-0.238, 2.943, 12.307], [-5.412, 9.746, 12.722], [-7.45, 4.033, 12.794], [-9.396, 6.334, 13.08], [0.722, 7.285, 14.023], [-2.686, 2.134, 14.931], [-5.531, 6.02, 15.014], [-2.22, 8.146, 15.137], [-8.4, 10.159, 15.134], [0.35, 4.252, 15.193], [-8.774, 4.035, 15.577], [-8.66, 7.126, 16.253], [-2.573, 5.118, 16.252], [0.216, 1.138, 16.25], [-5.24, 9.084, 16.205], [-5.792, 3.09, 16.335], [0.79, 7.166, 16.422], [-6.924, 8.111, 17.63], [-0.928, 6.15, 17.719], [-10.229, 6.106, 17.79], [-3.538, 10.1, 17.718], [-4.17, 4.122, 17.77], [2.537, 8.151, 17.687], [-7.194, 5.118, 18.564], [-1.197, 3.117, 18.512], [-6.572, 11.098, 18.547], [-3.922, 7.127, 18.489], [-0.533, 9.166, 18.568], [2.15, 5.102, 18.562], [-6.859, 8.1, 21.106], [-0.914, 6.144, 21.1], [-10.22, 6.097, 21.113], [-3.526, 10.123, 21.126], [-4.226, 4.124, 21.129], [2.451, 8.11, 21.11], [-7.213, 5.124, 21.961], [-1.258, 3.06, 21.922], [-6.486, 11.14, 21.953], [-3.874, 7.125, 22.015], [-0.536, 9.114, 21.954], [2.185, 5.076, 21.995], [-5.589, 6.16, 23.441], [0.387, 4.16, 23.25], [-8.887, 4.188, 23.432], [-2.166, 8.11, 23.448], [-2.9, 2.039, 23.413], [-8.187, 10.174, 23.312]]}, "structure_relaxed_in_r2scan": {"lattice_angstrom": [[4.015, 8.029, 0.0], [-12.044, 4.015, 0.0], [6.026, 2.617, 40.779]], "species": ["Sr", "Sr", "Sr", "Sr", "Sr", "Sr", "As", "As", "Sr", "Sr", "Sr", "Sr", "Sr", "Sr", "As", "As", "As", "As", "As", "As", "As", "Al", "Al", "Al", "Al", "Al", "Al", "Al", "As", "As", "As", "As", "As", "As", "As", "Ga", "Ga", "Ga", "Ga", "Ga", "Ga", "Ga", "As", "As", "As", "As", "As", "As", "As", "Al", "Al", "Al", "Al", "Al", "Al", "Al", "As", "As", "As", "As", "As", "As", "As", "Ga", "Ga", "Ga", "Ga", "Ga", "Ga", "Ga", "As", "As", "As", "As", "As", "As", "As", "Al", "Al", "Al", "Al", "Al", "Al", "Al", "As", "As", "As", "As", "As", "As", "As", "Ga", "Ga", "Ga", "Ga", "Ga", "Ga", "Ga", "As", "As", "As", "As", "As", "As", "As", "Al", "Al", "Al", "Al", "Al", "Al", "Al", "As", "As", "As", "As", "As", "Ga", "As", "As", "Sr", "Ga", "Ga", "Ga", "Ga", "Ga", "Ga", "Sr", "Sr", "Sr", "Sr", "As", "As", "As", "Sr", "As", "Sr", "As", "Sr", "Sr", "Sr", "Sr", "Sr", "Sr", "Si", "Si", "Si", "Si", "Si", "Si", "Si", "Si", "Si", "Si", "Si", "Si", "Sr", "Sr", "Sr", "Sr", "Sr", "Sr", "Sr", "Sr", "Sr", "Sr", "Sr", "Sr", "Si", "Si", "Si", "Si", "Si", "Si", "Si", "Si", "Si", "Si", "Si", "Si"], "cartesian_positions_angstrom": [[-7.9, 8.528, -16.513], [-4.512, 10.49, -16.473], [0.763, 2.586, -16.457], [-1.936, 6.526, -16.428], [1.384, 8.634, -16.314], [-5.12, 4.402, -16.244], [-1.705, 9.352, -15.189], [-1.943, 3.545, -15.072], [-3.989, 2.213, -12.733], [-0.29, 5.968, -12.707], [-3.844, 9.78, -12.632], [-7.897, 5.981, -12.603], [-8.046, 10.081, -12.501], [-0.129, 2.052, -12.525], [1.974, 4.013, -11.516], [1.91, 8.012, -11.473], [-9.997, 4.014, -11.514], [-6.0, 8.052, -11.453], [-6.018, 3.986, -11.412], [-1.923, 8.049, -11.294], [-2.059, 4.007, -11.266], [-5.894, 6.008, -10.002], [1.925, 6.026, -9.936], [-10.007, 6.008, -9.946], [-5.999, 10.024, -9.931], [-2.088, 6.043, -9.888], [-5.987, 2.017, -9.872], [-2.051, 2.012, -9.852], [-7.967, 6.032, -8.585], [-8.054, 10.046, -8.566], [0.022, 1.973, -8.529], [-0.042, 6.008, -8.497], [-4.014, 10.052, -8.497], [-4.03, 6.036, -8.444], [-4.02, 2.003, -8.426], [-8.033, 8.024, -7.142], [-8.033, 4.044, -7.116], [0.013, 3.998, -7.104], [-8.02, 12.026, -7.099], [-4.036, 8.054, -7.069], [-0.0, 8.005, -7.064], [-4.01, 4.022, -7.049], [-10.031, 4.016, -5.673], [2.02, 4.01, -5.681], [-6.037, 4.019, -5.662], [-6.049, 8.035, -5.669], [2.019, 8.026, -5.663], [-1.988, 4.013, -5.66], [-2.017, 8.028, -5.656], [-6.022, 10.037, -4.256], [-10.037, 6.022, -4.256], [-6.022, 2.007, -4.256], [-6.022, 6.022, -4.256], [2.007, 6.022, -4.256], [-2.007, 2.007, -4.256], [-2.007, 6.022, -4.256], [-4.015, 10.037, -2.844], [-8.029, 6.022, -2.844], [-4.015, 2.007, -2.844], [-4.015, 6.022, -2.844], [-8.029, 10.037, -2.844], [0.0, 2.007, -2.844], [0.0, 6.022, -2.844], [-8.029, 4.015, -1.422], [-8.029, 8.029, -1.422], [-4.015, 4.015, -1.422], [-4.015, 8.029, -1.422], [0.0, 0.0, -1.422], [0.0, 4.015, -1.422], [0.0, 8.029, -1.422], [-10.037, 4.015, 0.0], [2.007, 4.015, 0.0], [-6.022, 4.015, 0.0], [-6.022, 8.029, 0.0], [2.007, 8.029, 0.0], [-2.007, 4.015, 0.0], [-2.007, 8.029, 0.0], [-6.022, 10.037, 1.411], [-10.037, 6.022, 1.411], [-6.022, 2.007, 1.411], [-6.022, 6.022, 1.411], [2.007, 6.022, 1.411], [-2.007, 2.007, 1.411], [-2.007, 6.022, 1.411], [-4.015, 10.037, 2.822], [-8.029, 6.022, 2.822], [-4.015, 2.007, 2.822], [-4.015, 6.022, 2.822], [-8.029, 10.037, 2.822], [0.0, 2.007, 2.822], [0.0, 6.022, 2.822], [-8.029, 4.015, 4.245], [-8.029, 8.029, 4.245], [-4.015, 4.015, 4.245], [-4.015, 8.029, 4.245], [0.0, 0.0, 4.245], [0.0, 4.015, 4.245], [0.0, 8.029, 4.245], [-10.016, 4.034, 5.681], [2.013, 4.003, 5.673], [-6.042, 3.989, 5.69], [-6.018, 8.041, 5.723], [2.006, 8.01, 5.629], [-2.007, 4.006, 5.649], [-2.022, 8.057, 5.654], [-2.022, 6.027, 7.034], [-1.916, 1.976, 7.014], [2.043, 6.031, 7.045], [-10.035, 6.028, 7.115], [-6.095, 5.985, 7.11], [-6.042, 1.997, 7.168], [-6.026, 10.088, 7.134], [-3.906, 2.018, 8.439], [-0.006, 5.94, 8.508], [-4.037, 5.938, 8.472], [-8.024, 10.225, 8.512], [-0.022, 1.8, 8.514], [-1.598, 7.934, 9.028], [-4.026, 10.304, 8.72], [-8.05, 6.078, 8.717], [1.88, 4.046, 9.882], [-4.384, 8.103, 9.795], [-7.025, 8.449, 9.856], [0.689, 8.044, 10.065], [-1.217, 3.366, 9.988], [-3.618, 3.947, 10.088], [-9.051, 4.172, 10.278], [-5.908, 5.796, 10.98], [3.682, 8.009, 11.059], [-1.758, 9.967, 11.304], [-1.11, 5.946, 11.795], [-8.17, 8.892, 12.12], [-3.646, 7.492, 12.26], [-0.27, 2.96, 12.302], [-5.386, 9.758, 12.708], [-7.46, 4.059, 12.794], [-9.394, 6.36, 13.077], [0.668, 7.3, 14.027], [-2.665, 2.122, 14.901], [-5.51, 6.011, 14.957], [-2.22, 8.135, 15.131], [-8.425, 10.14, 15.081], [0.322, 4.242, 15.188], [-8.73, 4.03, 15.579], [-8.65, 7.127, 16.235], [-2.583, 5.103, 16.304], [0.184, 1.116, 16.24], [-5.24, 9.083, 16.196], [-5.778, 3.075, 16.371], [0.839, 7.055, 16.393], [-6.926, 8.109, 17.618], [-0.926, 6.163, 17.724], [-10.233, 6.099, 17.741], [-3.544, 10.082, 17.721], [-4.173, 4.107, 17.836], [2.498, 8.162, 17.675], [-7.181, 5.108, 18.56], [-1.186, 3.124, 18.515], [-6.575, 11.094, 18.52], [-3.92, 7.118, 18.499], [-0.515, 9.138, 18.556], [2.153, 5.089, 18.544], [-6.864, 8.108, 21.073], [-0.914, 6.151, 21.082], [-10.229, 6.086, 21.076], [-3.53, 10.121, 21.101], [-4.221, 4.125, 21.116], [2.438, 8.102, 21.08], [-7.205, 5.124, 21.959], [-1.218, 3.059, 21.881], [-6.507, 11.106, 21.905], [-3.877, 7.125, 22.028], [-0.551, 9.12, 21.96], [2.209, 5.027, 21.938], [-5.592, 6.166, 23.456], [0.362, 4.222, 23.22], [-8.916, 4.185, 23.39], [-2.178, 8.114, 23.466], [-2.882, 2.063, 23.371], [-8.251, 10.239, 23.279]]}}, {"contact_face": "(110)", "contact_strains_percent": [-1.0, -2.1], "area_angstrom2": 96.7, "formula": "Al24As53Ga23Si24Sr31", "electron_barrier_eV": 1.11, "hole_barrier_eV": 0.63, "interface_energy_J_per_m2": -0.48, "rough_electron_barriers_at_the_semiconductors_upper_and_lower_faces_from_the_field_in_its_middle_eV": [0.84, 1.37], "k_mesh": [4, 2, 1], "largest_force_eV_per_angstrom": 0.088, "relaxation_settled": true, "thickest_mixed_layer_angstrom": 2.6, "contact_atoms": 55, "contact_atoms_over_3.6_angstrom_from_the_semiconductors": 35, "structure_from_the_learned_potential": {"lattice_angstrom": [[8.029, 0.0, 0.0], [0.0, 12.044, 0.0], [-3.958, -0.692, 40.7]], "species": ["Si", "Si", "Si", "Si", "Si", "Si", "Si", "Si", "As", "Sr", "Sr", "Sr", "Sr", "Sr", "Sr", "As", "As", "As", "As", "As", "As", "Al", "Al", "Al", "Al", "Al", "Al", "As", "As", "As", "As", "As", "As", "Ga", "Ga", "Ga", "Ga", "Ga", "Ga", "As", "As", "As", "As", "As", "As", "Al", "Al", "Al", "Al", "Al", "Al", "As", "As", "As", "As", "As", "As", "Ga", "Ga", "Ga", "Ga", "Ga", "Ga", "As", "As", "As", "As", "As", "As", "Al", "Al", "Al", "Al", "Al", "Al", "As", "As", "As", "As", "As", "As", "Ga", "Ga", "Ga", "Ga", "Ga", "Ga", "As", "As", "As", "As", "As", "As", "Al", "Al", "Al", "Al", "Al", "Al", "As", "As", "As", "As", "Ga", "As", "As", "Ga", "Sr", "Sr", "Sr", "Ga", "Ga", "Ga", "As", "As", "As", "As", "Sr", "Sr", "Sr", "Sr", "Sr", "Sr", "Si", "Si", "Si", "Si", "Si", "Si", "Si", "Si", "Sr", "Sr", "Sr", "Sr", "Sr", "Sr", "Sr", "Sr", "Si", "Si", "Si", "Si", "Si", "Si", "Si", "Si", "Sr", "Sr", "Sr", "Sr", "Sr", "Sr", "Sr", "Sr"], "cartesian_positions_angstrom": [[4.003, 3.13, -15.979], [0.011, 3.133, -15.974], [8.011, 9.097, -15.941], [4.054, 9.096, -15.94], [2.007, 1.894, -15.416], [6.022, 1.972, -15.364], [2.017, 8.009, -15.332], [6.031, 7.826, -15.335], [2.02, 5.658, -15.095], [4.026, 9.989, -12.798], [8.016, 9.99, -12.799], [4.038, 6.072, -12.82], [8.012, 6.068, -12.831], [4.003, 2.04, -12.775], [0.012, 2.039, -12.773], [6.021, 12.028, -11.478], [6.023, 4.045, -11.455], [2.007, 12.019, -11.474], [2.007, 8.041, -11.426], [6.024, 8.06, -11.384], [2.007, 4.025, -11.417], [6.021, 2.01, -9.962], [6.023, 6.029, -9.927], [2.006, 6.014, -9.936], [2.005, 10.052, -9.932], [2.006, 2.007, -9.947], [6.021, 10.066, -9.913], [4.012, 6.029, -8.513], [4.017, 2.004, -8.527], [0.001, 6.03, -8.512], [8.024, 2.004, -8.527], [0.002, 10.044, -8.502], [4.008, 10.044, -8.503], [4.016, 4.016, -7.104], [8.031, 4.016, -7.104], [4.016, 8.031, -7.093], [8.03, 8.032, -7.092], [4.017, 12.05, -7.094], [8.03, 12.051, -7.093], [6.024, 0.001, -5.659], [6.024, 4.013, -5.666], [6.024, 8.031, -5.659], [2.009, 0.003, -5.661], [2.009, 4.012, -5.666], [2.009, 8.031, -5.659], [6.022, 10.037, -4.256], [6.022, 2.007, -4.256], [6.022, 6.022, -4.256], [2.007, 10.037, -4.256], [2.007, 2.007, -4.256], [2.007, 6.022, -4.256], [0.0, 10.037, -2.844], [0.0, 2.007, -2.844], [0.0, 6.022, -2.844], [4.015, 10.037, -2.844], [4.015, 2.007, -2.844], [4.015, 6.022, -2.844], [0.0, 0.0, -1.422], [8.029, 4.015, -1.422], [8.029, 8.029, -1.422], [4.015, 12.044, -1.422], [4.015, 4.015, -1.422], [4.015, 8.029, -1.422], [6.022, 0.0, 0.0], [6.022, 4.015, 0.0], [6.022, 8.029, 0.0], [2.007, 0.0, 0.0], [2.007, 4.015, 0.0], [2.007, 8.029, 0.0], [6.022, 10.037, 1.411], [6.022, 2.007, 1.411], [6.022, 6.022, 1.411], [2.007, 10.037, 1.411], [2.007, 2.007, 1.411], [2.007, 6.022, 1.411], [0.0, 10.037, 2.822], [0.0, 2.007, 2.822], [0.0, 6.022, 2.822], [4.015, 10.037, 2.822], [4.015, 2.007, 2.822], [4.015, 6.022, 2.822], [0.0, 0.0, 4.245], [8.029, 4.015, 4.245], [8.029, 8.029, 4.245], [4.015, 12.044, 4.245], [4.015, 4.015, 4.245], [4.015, 8.029, 4.245], [6.018, -0.087, 5.722], [6.019, 4.026, 5.683], [6.016, 8.078, 5.647], [2.013, -0.074, 5.722], [2.011, 4.03, 5.67], [2.014, 8.076, 5.655], [2.012, 6.088, 7.0], [2.027, 1.995, 7.009], [5.992, 1.979, 7.023], [5.975, 6.103, 7.012], [2.017, 9.954, 7.217], [6.017, 9.942, 7.223], [8.013, 6.168, 8.425], [8.053, 1.934, 8.501], [4.006, 6.133, 8.496], [4.005, 1.963, 8.558], [7.027, 4.04, 9.002], [8.052, 9.987, 8.737], [3.996, 10.001, 8.752], [4.813, 4.157, 9.711], [1.888, 4.271, 9.897], [6.029, 12.008, 9.942], [2.001, 12.057, 10.065], [4.019, 7.958, 10.204], [8.005, 7.965, 10.224], [4.114, 2.727, 11.567], [1.995, 7.502, 11.671], [6.019, 7.721, 11.709], [1.865, 2.208, 12.223], [6.052, 1.638, 12.383], [6.177, 4.722, 13.062], [2.145, 4.96, 13.551], [4.052, 8.583, 13.969], [0.008, 8.532, 13.994], [0.033, 1.577, 14.54], [3.986, 1.528, 14.56], [0.031, 4.689, 15.776], [4.155, 4.665, 15.783], [0.063, 10.824, 16.081], [4.044, 10.812, 16.11], [2.081, 3.423, 16.427], [6.069, 9.476, 16.434], [6.106, 3.387, 16.44], [2.048, 9.436, 16.43], [6.071, 0.408, 17.872], [6.088, 6.474, 17.592], [2.053, 0.416, 17.885], [2.081, 6.456, 17.598], [4.063, 9.61, 19.05], [4.088, 3.613, 18.971], [0.054, 9.613, 19.039], [0.065, 3.617, 18.968], [4.081, 6.599, 20.255], [4.072, 0.555, 20.446], [0.072, 6.603, 20.249], [0.051, 0.554, 20.443], [6.09, 5.309, 20.828], [6.078, 11.297, 20.999], [2.078, 5.294, 20.815], [2.062, 11.294, 21.01], [6.079, 2.32, 22.248], [6.087, 8.281, 22.168], [2.062, 2.276, 22.234], [2.072, 8.26, 22.206], [4.076, 11.395, 23.662], [4.035, 5.431, 23.475], [0.048, 11.393, 23.661], [0.111, 5.43, 23.47]]}, "structure_relaxed_in_r2scan": {"lattice_angstrom": [[8.029, 0.0, 0.0], [0.0, 12.044, 0.0], [-3.962, -0.753, 40.739]], "species": ["Si", "Si", "Si", "Si", "Si", "Si", "Si", "Si", "As", "Sr", "Sr", "Sr", "Sr", "Sr", "Sr", "As", "As", "As", "As", "As", "As", "Al", "Al", "Al", "Al", "Al", "Al", "As", "As", "As", "As", "As", "As", "Ga", "Ga", "Ga", "Ga", "Ga", "Ga", "As", "As", "As", "As", "As", "As", "Al", "Al", "Al", "Al", "Al", "Al", "As", "As", "As", "As", "As", "As", "Ga", "Ga", "Ga", "Ga", "Ga", "Ga", "As", "As", "As", "As", "As", "As", "Al", "Al", "Al", "Al", "Al", "Al", "As", "As", "As", "As", "As", "As", "Ga", "Ga", "Ga", "Ga", "Ga", "Ga", "As", "As", "As", "As", "As", "As", "Al", "Al", "Al", "Al", "Al", "Al", "As", "As", "As", "As", "Ga", "As", "As", "Ga", "Sr", "Sr", "Sr", "Ga", "Ga", "Ga", "As", "As", "As", "As", "Sr", "Sr", "Sr", "Sr", "Sr", "Sr", "Si", "Si", "Si", "Si", "Si", "Si", "Si", "Si", "Sr", "Sr", "Sr", "Sr", "Sr", "Sr", "Sr", "Sr", "Si", "Si", "Si", "Si", "Si", "Si", "Si", "Si", "Sr", "Sr", "Sr", "Sr", "Sr", "Sr", "Sr", "Sr"], "cartesian_positions_angstrom": [[4.001, 3.218, -16.076], [0.014, 3.217, -16.076], [7.997, 9.175, -15.99], [4.058, 9.175, -15.989], [2.007, 1.95, -15.49], [6.022, 2.145, -15.401], [2.013, 8.123, -15.353], [6.028, 7.855, -15.431], [2.012, 5.793, -15.098], [4.019, 9.968, -12.766], [8.027, 9.967, -12.767], [4.043, 6.055, -12.785], [8.004, 6.054, -12.789], [4.004, 2.016, -12.795], [0.012, 2.016, -12.796], [6.023, 12.014, -11.462], [6.023, 4.022, -11.435], [2.008, 12.01, -11.453], [2.007, 8.024, -11.394], [6.023, 8.034, -11.37], [2.008, 4.012, -11.425], [6.023, 1.991, -9.956], [6.023, 6.007, -9.908], [2.008, 5.997, -9.92], [2.008, 10.04, -9.916], [2.008, 1.994, -9.945], [6.023, 10.052, -9.907], [4.012, 6.016, -8.501], [4.018, 1.994, -8.525], [0.004, 6.016, -8.5], [8.027, 1.994, -8.525], [0.002, 10.038, -8.496], [4.013, 10.038, -8.496], [4.015, 4.002, -7.102], [8.03, 4.002, -7.101], [4.015, 8.026, -7.093], [8.03, 8.026, -7.092], [4.015, 12.045, -7.092], [8.029, 12.045, -7.092], [6.022, 0.001, -5.664], [6.022, 4.011, -5.67], [6.022, 8.028, -5.665], [2.008, 0.003, -5.665], [2.008, 4.01, -5.67], [2.008, 8.028, -5.665], [6.022, 10.037, -4.256], [6.022, 2.007, -4.256], [6.022, 6.022, -4.256], [2.007, 10.037, -4.256], [2.007, 2.007, -4.256], [2.007, 6.022, -4.256], [0.0, 10.037, -2.844], [0.0, 2.007, -2.844], [0.0, 6.022, -2.844], [4.015, 10.037, -2.844], [4.015, 2.007, -2.844], [4.015, 6.022, -2.844], [0.0, 0.0, -1.422], [8.029, 4.015, -1.422], [8.029, 8.029, -1.422], [4.015, 12.044, -1.422], [4.015, 4.015, -1.422], [4.015, 8.029, -1.422], [6.022, 0.0, 0.0], [6.022, 4.015, 0.0], [6.022, 8.029, 0.0], [2.007, 0.0, 0.0], [2.007, 4.015, 0.0], [2.007, 8.029, 0.0], [6.022, 10.037, 1.411], [6.022, 2.007, 1.411], [6.022, 6.022, 1.411], [2.007, 10.037, 1.411], [2.007, 2.007, 1.411], [2.007, 6.022, 1.411], [0.0, 10.037, 2.822], [0.0, 2.007, 2.822], [0.0, 6.022, 2.822], [4.015, 10.037, 2.822], [4.015, 2.007, 2.822], [4.015, 6.022, 2.822], [0.0, 0.0, 4.245], [8.029, 4.015, 4.245], [8.029, 8.029, 4.245], [4.015, 12.044, 4.245], [4.015, 4.015, 4.245], [4.015, 8.029, 4.245], [6.026, -0.036, 5.728], [6.02, 4.027, 5.665], [6.023, 8.04, 5.642], [2.007, -0.045, 5.726], [2.01, 4.037, 5.68], [2.01, 8.066, 5.64], [1.958, 6.101, 7.036], [1.944, 2.014, 7.061], [6.084, 2.039, 7.086], [6.048, 6.058, 7.048], [2.008, 9.953, 7.178], [6.031, 9.944, 7.162], [7.998, 6.026, 8.493], [8.018, 2.013, 8.624], [4.03, 6.118, 8.456], [4.028, 1.958, 8.542], [7.28, 4.041, 10.131], [8.046, 9.966, 8.677], [4.011, 9.98, 8.674], [4.972, 4.121, 9.563], [2.016, 4.162, 9.756], [6.048, 11.971, 9.924], [1.991, 12.001, 9.993], [4.046, 7.952, 10.132], [8.034, 7.906, 10.083], [4.134, 2.697, 11.475], [2.026, 7.642, 11.608], [6.049, 7.829, 11.627], [1.959, 1.998, 12.213], [6.077, 1.638, 12.35], [6.125, 4.761, 12.937], [2.034, 4.855, 13.302], [4.054, 8.587, 13.834], [0.022, 8.554, 13.855], [0.051, 1.549, 14.455], [4.003, 1.478, 14.49], [0.026, 4.683, 15.745], [4.084, 4.672, 15.724], [0.057, 10.809, 16.029], [4.054, 10.783, 16.062], [2.056, 3.417, 16.387], [6.076, 9.478, 16.442], [6.066, 3.407, 16.389], [2.048, 9.458, 16.451], [6.073, 0.422, 17.811], [6.071, 6.48, 17.532], [2.053, 0.43, 17.821], [2.061, 6.466, 17.536], [4.061, 9.608, 19.034], [4.072, 3.622, 18.929], [0.056, 9.608, 19.024], [0.047, 3.624, 18.926], [4.07, 6.62, 20.235], [4.07, 0.585, 20.39], [0.056, 6.621, 20.236], [0.049, 0.586, 20.389], [6.078, 5.321, 20.803], [6.075, 11.329, 20.972], [2.062, 5.319, 20.794], [2.059, 11.323, 20.979], [6.076, 2.353, 22.236], [6.079, 8.314, 22.197], [2.061, 2.315, 22.205], [2.064, 8.298, 22.225], [4.063, 11.425, 23.694], [4.025, 5.428, 23.501], [0.058, 11.425, 23.694], [0.105, 5.428, 23.501]]}}], "notes_on_the_results": {"notes": ["in cells 1 and 2 the two interfaces together are rich in the semiconductor's anions, as the search could choose among a face's endings and add atoms; a real contact with fewer to draw on could have another barrier", "in all of its cells the two crystals have mixed, so the interface isn't abrupt: the barrier there is that of the mixed layer found, and not of the contact's own crystal and face, and the interface energy includes the heat of that reaction, as far as this thin cell and short search let it go", "the search could add or remove atoms at the chemical potentials given, as if from a reservoir, and the interface energy includes what that gained; had the two crystals been their only source, with pure elements left over or the alloy's proportions shifted, the same cells would give 0.08 J/m², or less if those elements reacted in turn", "along (001) this ordered alloy is a stack of pure planes, and the search tried only three of each face's four endings, so which parent compound's layer meets the contact, and a surplus of up to a plane, may come from that limit or from only a slight preference"]}, "run_times": ["structure search with the learned potential PET-MAD, 2 runs (155 to 180 atoms): 566 to 806 s each on 16 vCPUs (AMD EPYC, Intel Xeon).", "r²SCAN relaxation in our DFT code (180 atoms): 253 s on 60 vCPUs (AMD EPYC).", "r²SCAN single point in our DFT code (180 atoms): 319 s on 60 vCPUs (AMD EPYC).", "r²SCAN relaxation in our DFT code (155 atoms): 536 s on 16 vCPUs (Intel Xeon).", "r²SCAN single point in our DFT code (155 atoms): 136 s on 16 vCPUs (AMD EPYC)."]}